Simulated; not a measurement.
{"formula": "La4InGe3", "space_group": "Pmm2", "property": "electric field gradients and quadrupole couplings", "method": {"name": "r²SCAN", "program": "dft", "known_error": "In our tests on 74 crystals, none a known magnet or with a U, 83 quadrupole couplings lay typically 10% from the measured ones, but small ones can be far off, and in four salts with nearly degenerate d orbitals Fe's Mössbauer splittings were mostly 1.6 to 3 times too large."}, "notes": ["The gradients are for atoms at rest. Vzz is the tensor's principal value of largest size. A coupling is the size of eQVzz/h, for the isotope's tabulated quadrupole moment Q (Stone, IAEA, INDC(NDS)-0833, 2021). A site's number counts its element's sites in the structure's order.", "Spin–orbit coupling is left out, which can move the gradients at and beside In. In our tests it moved some heavy elements' by next to nothing, and Bi's in Bi₂Se₃ by over half.", "The gradients are those of the magnetic state, whose order, uneven filling of the orbitals or slight distortion can give a site a gradient or an asymmetry that the structure's symmetry forbids. Where it makes a site's atoms differ, the largest is given. An NQR line leaves out the hyperfine field of that order, which would split it.", "The remaining notes are on the crystal's structure and ground state.", "r²SCAN can give a metal moments that are too large, or that the real one lacks, and can choose the wrong order."], "caution": "Some of these results are doubtful; see the notes after them.", "values": {"sites": {"La1": {"Vzz_1e21_V_per_m2": -1.79, "asymmetry": 0.65, "isotope": "139La", "quadrupole_coupling_size_MHz": 8.94, "highest_NQR_line_MHz": 1.83}, "La2": {"Vzz_1e21_V_per_m2": -2.41, "asymmetry": 0.7, "isotope": "139La", "quadrupole_coupling_size_MHz": 12.0, "highest_NQR_line_MHz": 2.43}, "La3": {"Vzz_1e21_V_per_m2": -1.53, "asymmetry": 0.26, "isotope": "139La", "quadrupole_coupling_size_MHz": 7.62, "highest_NQR_line_MHz": 1.62}, "La4": {"Vzz_1e21_V_per_m2": -7.23, "asymmetry": 0.28, "isotope": "139La", "quadrupole_coupling_size_MHz": 36.0, "highest_NQR_line_MHz": 7.66}, "In": {"Vzz_1e21_V_per_m2": 9.81, "asymmetry": 0.95, "Vzz_axis": "along a", "isotope": "115In", "quadrupole_coupling_size_MHz": 183, "highest_NQR_line_MHz": 28.2}, "Ge1": {"Vzz_1e21_V_per_m2": -11.0, "asymmetry": 0.63, "isotope": "73Ge", "quadrupole_coupling_size_MHz": 51.9, "highest_NQR_line_MHz": 8.36}, "Ge2": {"Vzz_1e21_V_per_m2": -5.78, "asymmetry": 0.05, "isotope": "73Ge", "quadrupole_coupling_size_MHz": 27.4, "highest_NQR_line_MHz": 4.56}, "Ge3": {"Vzz_1e21_V_per_m2": -11.1, "asymmetry": 0.57, "isotope": "73Ge", "quadrupole_coupling_size_MHz": 52.7, "highest_NQR_line_MHz": 8.54}}}, "structure": {"cell": {"a": 4.233, "b": 4.622, "c": 11.661}, "sites": [["La", "1a", 0, 0, 0], ["La", "1b", 0, 0.5, 0.4874], ["La", "1c", 0.5, 0, 0.273], ["La", "1d", 0.5, 0.5, 0.7824], ["In", "1a", 0, 0, 0.7047], ["Ge", "1b", 0, 0.5, 0.2086], ["Ge", "1c", 0.5, 0, 0.5514], ["Ge", "1d", 0.5, 0.5, 0.0634]], "relaxed_in": "r²SCAN", "starting_structure": "a guess, made by putting other elements into a known structure and scaling its cell"}, "ground_state": {"method": "r²SCAN", "program": "dft", "energy_above_hull_meV_per_atom": 52, "magnetic_order": "ferrimagnetic", "kind_of_order_is_decided_in_this_method": false}, "notes_on_the_results": {"notes": ["By Löwdin's projections, In's p orbital along the axis of Vzz holds 0.64 electrons, and the two across it 0.82 each on average. These counts move charge from anions to cations, so they compare only between sites with like neighbours, and to about 0.03 electron. In our tests an imbalance of under 0.2 electron followed the gradient poorly.", "At La1, La2, La3, La4, Ge1, Ge2 and Ge3, a coarser mesh of k-points may change the gradient by up to a quarter, or by 0.04 × 10²¹ V/m² where it is small.", "Where the asymmetry is near 1, Vzz's sign and axis say little."]}, "run_times": {"this_property": ["r²SCAN single point with electric field gradients, 2 runs (8 atoms, spin-polarised): 76 s (792 k-points) and 2.9 min (1,680 k-points) on 16 vCPUs (AMD EPYC).", "r²SCAN single point (8 atoms, 432 k-points, spin-polarised): 63 s on 16 vCPUs (AMD EPYC).", "Together these used 84 vCPU-minutes."]}}